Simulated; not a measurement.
{"title": "Surface group's replacement, on β-Si₃N₄(10-10) with 4.5 NH₂ and 4.5 NH per nm²: N₂H₄ replaces a surface NH₂ with NHNH₂, releasing NH₃", "sort": "surface group's replacement", "process": "Steps of this sort occur in a surface's treatment before or during atomic layer deposition. These molecules and this surface are one of many combinations that were calculated for comparison, and need not be a working process.", "equation": "NH₂* + N₂H₄ → NHNH₂* + NH₃", "notation": "A star marks what is bound to the surface.", "surface": "β-Si₃N₄(10-10) with 4.5 NH₂ and 4.5 NH per nm²", "molecules": ["N₂H₄, hydrazine", "NH₃, ammonia"], "series": [{"series": "on several surfaces: N₂H₄ replaces a surface NH₂ with NHNH₂, releasing NH₃", "what_changes": "the surface", "here": "β-Si₃N₄(10-10) with 4.5 NH₂ and 4.5 NH per nm²"}, {"series": "on β-Si₃N₄(10-10) with 4.5 NH₂ and 4.5 NH per nm²: HY replaces a surface NH₂ with Y, releasing NH₃", "what_changes": "the molecule HY", "here": "N₂H₄"}], "method": {"slab": "The slab was cut from the bulk crystal, with six planes of Si. Its lowest layers are held at the bulk's places, and their cut bonds are capped with H. Its top was annealed with the learned potential PET-MAD-S 1.6, and r²SCAN+rVV10 then chose among several forms. The cell has r²SCAN+rVV10's own lattice constants. For this record DFT relaxed all but the 48 held atoms of the slab's 120 (Si₃₆N₅₄H₃₀), in a periodic cell of 11.56 by 11.56 Å at 98° (1.32 nm²) that is 22.5 Å high. Any DFT that went into making the slab beforehand, as for its lattice constants, was done in our DFT code, another plane-wave PAW code.", "dft": "Plane-wave PAW DFT in VASP 6.6.1, with a cutoff of 500 eV, the Γ point alone, Gaussian smearing of 0.01 eV and a dipole correction. Each gas is one molecule in a box, at the same cutoff. The PAW datasets are VASP's H_GW, N_GW_new and Si, whose projectors are applied in real space on slabs. Structures were converged on r²SCAN+rVV10's own forces, to 0.03 eV/Å unless a doubt says otherwise, by our optimiser, in which a learned potential only chooses the next point. Each energy is then a single point from a fresh start, with its total moment held at a whole number. Where a closed shell on a slab had orbitals that polarise easily, or a narrow gap, a start with opposed moments was tried too, and a triplet if that won, if the gap was narrow or, in r²SCAN+rVV10, if one atom had filled and empty levels close together. A molecule with a small gap was tried at other total moments. Other methods began from r²SCAN+rVV10's moments, and on a slab kept an open shell's total. The lowest state is given, and that search can miss a lower one. The values in HSE06-D3(BJ), rev-vdW-DF2 and RPBE are such single points on r²SCAN+rVV10's structures, and not those methods' own minima or saddles. RPBE has no dispersion term, so can put a state that dispersion binds, as it does a large adsorbed molecule, far too high. Short launches in RPBE start each run, seed its spins, and print the charges of r²SCAN+rVV10's orbitals, which they then hold still. Their energies and forces, of which VASP can warn, aren't used.", "search": "Paths were searched with the potential PET-MAD (PET-MAD-S 1.6, learned from r²SCAN without spin), with D3(BJ) added. From 2 choices of reacting atoms it relaxed 191 poses with the bonds half made, tried to climb from 32 of them to saddles, and drove the bonds from 20 other starts, and found 38 paths, repeats included. The choices were of these sorts: in place of an NH₂ bonded to one Si, with the molecule's hydrogen going straight to the NH₂; in place of an NH₂ bonded to one Si, with the molecule's proton passed on by an NH₂ bonded to one Si. A second learned potential made 155 further searches for saddles and relaxed 200 poses of the adsorbed gas. 4 of the lowest paths were then tried in DFT. The record gives one that runs downhill from the gas if there is one, and otherwise the lowest, preferring those without side reactions. Each saddle has a negative curvature in DFT, and was followed down on both sides. A lower path, or another reaction altogether, may exist. Any barrier between the gas and the path's start wasn't searched for in DFT.", "clusters": "A value “on a cluster” is the slab's in HSE06-D3(BJ), plus the named method's less HSE06-D3(BJ)'s on H15N7Si2, which is cut from each structure around the reacting atoms, with H on its 7 cut bonds. A gas is its own cluster. Those runs are PySCF's, all-electron and scalar-relativistic (X2C), with density fitting and no counterpoise correction. The functionals are in x2c-TZVPPall with added diffuse functions, and the VV10 and rVV10 terms are evaluated on densities that were converged without them. CCSD(T) is on restricted Hartree–Fock orbitals in x2c-TZVPPall, with a frozen core, and without the empty natural orbitals that MP2 and HSE06 hardly fill. MP2 adds those orbitals and the step to x2c-QZVPPall with diffuse functions, without extrapolating. Whatever the cluster leaves out, such as most of a molecule's binding by dispersion, stays the hybrid's. As a test of the cut, the change from r²SCAN+rVV10 to HSE06-D3(BJ) in the barrier differs by 0.00 eV between cluster and slab, or 0% of that value. In six other cases, ωB97M-V's values on a cluster lay a mean 0.07 eV (6%) from its values on the whole slab in our DFT code, mostly binding more, and 0.19 eV (25%) for one adsorption.", "zero_point_terms": "They are harmonic, from the vibrations of 17 atoms at and around the reacting bonds, with all the others held. Each is for r²SCAN+rVV10's own states, and needn't suit a method whose value is between others. DFT's are from central differences of 0.03 Å, which soften the turning of an X–H, so that a free H₂'s or HF's reads up to about 200i cm⁻¹. "}, "known_errors": ["This sort of step hasn't been checked against measurements. Where 17 of our saddles' energies from the gas were set against experiments, mostly for small molecules on silicon and metals, r²SCAN+rVV10 was off by 0.38 eV on average (70% of their mean size), and too low in 16. On the same structures the error was 0.30 eV (55%) in rev-vdW-DF2, 0.28 eV (51%) in RPBE. These checks, and any counts of repeated searches, are from calculations in our DFT code, another code. On our DFT code's structures for 81 cases, VASP's barriers and energies differed from that code's by a mean 0.016 eV in r²SCAN+rVV10 (1.4% of their mean size), by 0.009 eV or less in HSE06-D3(BJ) and RPBE (under 1%), and by 0.031 eV in rev-vdW-DF2 (3%). In the 38 quickest of 64 cases that were repeated whole, r²SCAN+rVV10's values differed by a median 0.013 eV (1%). But three of those searches ended with another path or site, and had values up to fourfold, or 1.5 eV, apart.", "In 97 random steps of this kind, searched with one potential, a second search with twice the tries found a path more than 0.1 eV lower, or one with no barrier, in 16, where barriers averaged 0.9 eV. Three slower ones hadn't ended, and neither search can find a mechanism that wasn't among its routes.", "In our DFT code, a finer k-mesh moved barriers and reaction energies by under 0.01 eV on average (under 1%), and by 0.17 eV at most.", "Energies are electronic ones, extrapolated to no smearing, with no zero-point, thermal or entropy terms and no spin–orbit coupling. They hold for this slab and coverage, and the slab's size wasn't varied for this case."], "reacting_bonds": {"site_and_mechanism": "in place of an NH₂ bonded to one Si, with the molecule's proton passed on by an NH₂ bonded to one Si", "bonds_to_form": ["Si79–N121", "H123–N105", "H117–N103"], "bonds_to_break": ["N121–H123", "N105–H117"], "bonds_free_to_break_or_stay": ["Si79–N103"]}, "outcome": "Three saddles were found on the path.", "values": [{"quantity": "barrier", "definition": "The energy of saddle 2 less that of the adsorbed complex. It's the path's largest rise from a minimum to a later saddle. The path itself starts 0.09 eV above the latter, and no barrier between those two was calculated.", "eV": {"r²SCAN+rVV10": 1.55, "CCSD(T) on a cluster": 1.76, "HSE06-D3(BJ)": 1.65, "rev-vdW-DF2": 1.43, "RPBE": 1.76, "ωB97M-V on a cluster": 1.75}, "agreement": "The slab's 3 methods with dispersion span 0.22 eV, or 14% of r²SCAN+rVV10's value.", "zero_point_term_to_add_eV": {"r²SCAN+rVV10": -0.08}}, {"quantity": "saddle's energy from the gas", "definition": "The energy of saddle 2 less that of the reactants apart. It's negative where the saddle lies below the gas's level.", "eV": {"r²SCAN+rVV10": 0.88, "CCSD(T) on a cluster": 1.1, "HSE06-D3(BJ)": 0.98, "rev-vdW-DF2": 0.8, "RPBE": 1.7, "ωB97M-V on a cluster": 1.09}, "agreement": "The slab's 3 methods with dispersion agree on the sign, and span 0.18 eV, or 20% of r²SCAN+rVV10's value. RPBE, without dispersion, has the same sign as r²SCAN+rVV10.", "zero_point_term_to_add_eV": {"r²SCAN+rVV10": -0.01}}, {"quantity": "reverse barrier", "definition": "The energy of saddle 2 less that of the path's end. It's the largest such rise on the way back from the path's end.", "eV": {"r²SCAN+rVV10": 1.25, "CCSD(T) on a cluster": 1.46, "HSE06-D3(BJ)": 1.34, "rev-vdW-DF2": 1.16, "RPBE": 1.53, "ωB97M-V on a cluster": 1.43}, "agreement": "The slab's 3 methods with dispersion span 0.18 eV, or 14% of r²SCAN+rVV10's value.", "zero_point_term_to_add_eV": {"r²SCAN+rVV10": -0.03}}, {"quantity": "adsorption energy", "definition": "The energy of the adsorbed complex less that of the reactants apart. It's negative where the gas binds, before it reacts. Only places near the reacting sites were searched.", "eV": {"r²SCAN+rVV10": -0.67, "CCSD(T) on a cluster": -0.66, "HSE06-D3(BJ)": -0.67, "rev-vdW-DF2": -0.64, "RPBE": -0.06, "ωB97M-V on a cluster": -0.66}, "agreement": "The slab's 3 methods with dispersion agree on the sign, and span 0.03 eV, or 4% of r²SCAN+rVV10's value. RPBE, without dispersion, has the same sign as r²SCAN+rVV10.", "zero_point_term_to_add_eV": {"r²SCAN+rVV10": 0.07}}, {"quantity": "reaction energy", "definition": "The energy of the products apart less that of the reactants apart. It's negative where the step releases energy. The surface after was relaxed from this path's end, and may not be in its lowest form.", "eV": {"r²SCAN+rVV10": -0.08, "CCSD(T) on a cluster": -0.09, "HSE06-D3(BJ)": -0.06, "rev-vdW-DF2": -0.08, "RPBE": 0.11, "ωB97M-V on a cluster": -0.07}, "agreement": "The slab's 3 methods with dispersion agree on the sign, and span 0.02 eV. RPBE, without dispersion, has the opposite sign to r²SCAN+rVV10.", "zero_point_term_to_add_eV": {"r²SCAN+rVV10": -0.05}}, {"quantity": "reaction energy to the lowest product found", "definition": "The same equation's energy, to the lowest product of a separate search over sites and conformers, which a learned potential proposed and DFT relaxed. No path to that product was calculated. This case's series take this value. Its route or site, before it relaxed: in place of an NH₂ bonded to one Si, with the molecule's hydrogen going straight to the NH₂. In it Si79 is bonded to N65, N67, N69 and N121; N121 is bonded to H124, N122 and Si79.", "eV": {"r²SCAN+rVV10": -0.15, "HSE06-D3(BJ)": -0.12, "rev-vdW-DF2": -0.15, "RPBE": 0.08}, "agreement": "The slab's 3 methods with dispersion agree on the sign, and span 0.03 eV, or 20% of r²SCAN+rVV10's value. RPBE, without dispersion, has the opposite sign to r²SCAN+rVV10."}, {"quantity": "reaction energy before anything leaves", "definition": "The energy of the path's end less that of the reactants apart.", "eV": {"r²SCAN+rVV10": -0.37, "CCSD(T) on a cluster": -0.36, "HSE06-D3(BJ)": -0.36, "rev-vdW-DF2": -0.36, "RPBE": 0.17, "ωB97M-V on a cluster": -0.34}, "agreement": "The slab's 3 methods with dispersion agree on the sign, and span 0.01 eV, or 3% of r²SCAN+rVV10's value. RPBE, without dispersion, has the opposite sign to r²SCAN+rVV10.", "zero_point_term_to_add_eV": {"r²SCAN+rVV10": 0.02}}, {"quantity": "desorption energy of what leaves", "definition": "The energy of the products apart less that of the path's end. It includes the surface's relaxation afterwards, and no barrier to it was searched for.", "eV": {"r²SCAN+rVV10": 0.29, "CCSD(T) on a cluster": 0.27, "HSE06-D3(BJ)": 0.31, "rev-vdW-DF2": 0.28, "RPBE": -0.06, "ωB97M-V on a cluster": 0.27}, "agreement": "The slab's 3 methods with dispersion agree on the sign, and span 0.03 eV, or 10% of r²SCAN+rVV10's value. RPBE, without dispersion, has the opposite sign to r²SCAN+rVV10.", "zero_point_term_to_add_eV": {"r²SCAN+rVV10": -0.07}}], "rate_constants": {"about": "log₁₀ of rates in s⁻¹ over one saddle at one site, by harmonic transition-state theory. Each takes its method's energies, and r²SCAN+rVV10's quantum vibrations of the atoms that the zero-point terms cover, with those under 50 cm⁻¹ raised to that. The spread is that of the methods with dispersion. It isn't the whole error, since tunnelling, other paths, anharmonic motion and the other atoms' entropy are left out. None is given where a barrier is too low for the theory, or from a molecule that the method binds by under 3kT. They haven't been checked against measurements, and aren't rates of growth or etching.", "tables": [{"of": "From the gas over saddle 2. It's for a free site and an ideal gas at 1 Torr, and holds while adsorbed molecules mostly desorb again. None is given where they would mostly fill the site.", "rates": [{"celsius": 100, "log10_per_second": {"r²SCAN+rVV10": -11.1, "CCSD(T) on a cluster": -14.1, "HSE06-D3(BJ)": -12.4, "rev-vdW-DF2": -10.0, "RPBE": -22.2, "ωB97M-V on a cluster": -13.9}, "spread_in_decades": 4.1}, {"celsius": 200, "log10_per_second": {"r²SCAN+rVV10": -8.7, "CCSD(T) on a cluster": -11.0, "HSE06-D3(BJ)": -9.7, "rev-vdW-DF2": -7.8, "RPBE": -17.4, "ωB97M-V on a cluster": -10.9}, "spread_in_decades": 3.2}, {"celsius": 300, "log10_per_second": {"r²SCAN+rVV10": -7.1, "CCSD(T) on a cluster": -9.0, "HSE06-D3(BJ)": -7.9, "rev-vdW-DF2": -6.3, "RPBE": -14.3, "ωB97M-V on a cluster": -8.9}, "spread_in_decades": 2.7}, {"celsius": 400, "log10_per_second": {"r²SCAN+rVV10": -5.9, "CCSD(T) on a cluster": -7.6, "HSE06-D3(BJ)": -6.6, "rev-vdW-DF2": -5.3, "RPBE": -12.1, "ωB97M-V on a cluster": -7.5}, "spread_in_decades": 2.3}]}, {"of": "From the adsorbed complex over saddle 2. The molecule can desorb instead, so this doesn't rank gases by how readily they react.", "rates": [{"celsius": 100, "log10_per_second": {"r²SCAN+rVV10": -8.4, "CCSD(T) on a cluster": -11.3, "HSE06-D3(BJ)": -9.7, "rev-vdW-DF2": -6.9, "RPBE": null, "ωB97M-V on a cluster": -11.1}, "spread_in_decades": 4.4}, {"celsius": 200, "log10_per_second": {"r²SCAN+rVV10": -4.3, "CCSD(T) on a cluster": -6.6, "HSE06-D3(BJ)": -5.3, "rev-vdW-DF2": -3.1, "RPBE": null, "ωB97M-V on a cluster": -6.4}, "spread_in_decades": 3.5}, {"celsius": 300, "log10_per_second": {"r²SCAN+rVV10": -1.6, "CCSD(T) on a cluster": -3.5, "HSE06-D3(BJ)": -2.5, "rev-vdW-DF2": -0.6, "RPBE": null, "ωB97M-V on a cluster": -3.4}, "spread_in_decades": 2.9}, {"celsius": 400, "log10_per_second": {"r²SCAN+rVV10": 0.3, "CCSD(T) on a cluster": -1.3, "HSE06-D3(BJ)": -0.5, "rev-vdW-DF2": 1.1, "RPBE": null, "ωB97M-V on a cluster": -1.2}, "spread_in_decades": 2.4}]}, {"of": "Backwards from the path's end over saddle 2. The molecule can desorb instead, so this doesn't rank gases by how readily they react.", "rates": [{"celsius": 100, "log10_per_second": {"r²SCAN+rVV10": -5.5, "CCSD(T) on a cluster": -8.3, "HSE06-D3(BJ)": -6.6, "rev-vdW-DF2": -4.3, "RPBE": null, "ωB97M-V on a cluster": -7.8}, "spread_in_decades": 4.0}, {"celsius": 200, "log10_per_second": {"r²SCAN+rVV10": -2.2, "CCSD(T) on a cluster": -4.4, "HSE06-D3(BJ)": -3.1, "rev-vdW-DF2": -1.2, "RPBE": null, "ωB97M-V on a cluster": -4.0}, "spread_in_decades": 3.2}, {"celsius": 300, "log10_per_second": {"r²SCAN+rVV10": 0.0, "CCSD(T) on a cluster": -1.8, "HSE06-D3(BJ)": -0.7, "rev-vdW-DF2": 0.8, "RPBE": null, "ωB97M-V on a cluster": -1.5}, "spread_in_decades": 2.6}, {"celsius": 400, "log10_per_second": {"r²SCAN+rVV10": 1.5, "CCSD(T) on a cluster": 0.0, "HSE06-D3(BJ)": 0.9, "rev-vdW-DF2": 2.2, "RPBE": null, "ωB97M-V on a cluster": 0.2}, "spread_in_decades": 2.2}]}]}, "notes": ["HSE06-D3(BJ)'s exact exchange is on VASP's coarser grid (PRECFOCK = Fast). "], "states": {"about": "All of these are r²SCAN+rVV10's, unless a key names another method. An atom's number is its place in the cell, and a bonded neighbour is any atom within about 1.3 times the sum of the covalent radii, which at a saddle can be a mere contact. Energies count from the surface before the step, with any arriving gas far away. An imaginary wavenumber is from DFT's curvature along a direction that the optimiser's model gave, so its size is roughly a lower limit. Stiff vibrations are the harmonic ones above 1300 cm⁻¹, of the atoms around the reacting bonds alone. A slab's gap and edges are those of the whole thin slab at its k-points, surface states and underside included, so they aren't the material's own. Where a molecule has no bound empty level, its LUMO is a state of its box. The dipole is the whole cell's, and is positive where its positive end is on top. Bader's charges are from VASP's smooth valence density, in basins that critic2 found, and in tests lay up to 0.23 e from those of our DFT code (about 6% of Si's, and 10% of H's). ", "in_order": [{"state": "the surface before the step", "is": "a minimum", "lengths_Å": {"H117–N103": 2.88, "N105–H117": 1.01, "Si79–N103": 1.73}, "stiff_vibrations_per_cm": [1583, 1597, 3422, 3430, 3530, 3532], "bonded_neighbours_Å": {"Si79": "N103 1.73, N67 1.73, N65 1.73, N69 1.74", "N103": "H115 1.01, H113 1.02, Si79 1.73", "N105": "H117 1.01, H112 1.02, Si81 1.73", "H117": "N105 1.01"}, "bader_charges_e": {"Si79": 3.1, "N103": -1.67, "N105": -1.66, "H117": 0.42}, "gap_eV": {"r²SCAN+rVV10": 4.12, "HSE06-D3(BJ)": 4.67}, "band_edges_from_the_vacuum_eV": {"r²SCAN+rVV10": {"highest_filled": -4.84, "lowest_empty": -0.72}, "HSE06-D3(BJ)": {"highest_filled": -5.51, "lowest_empty": -0.84}}, "dipole_e_Å": 0.64}, {"state": "the arriving gas", "is": "a molecule of N₂H₄", "lengths_Å": {"N121–H123": 1.02}, "stiff_vibrations_per_cm": [1328, 1666, 1680, 3418, 3430, 3524, 3530], "bonded_neighbours_Å": {"N121": "H124 1.01, H123 1.02, N122 1.43", "H123": "N121 1.02"}, "bader_charges_e": {"N121": -0.81, "H123": 0.4}, "homo_lumo_gap_eV": {"r²SCAN+rVV10": 5.76, "HSE06-D3(BJ)": 6.31}}, {"state": "the adsorbed complex", "is": "a minimum off the path, the lowest that was found with the gas whole, which may lie at another site", "energy_eV": -0.67, "lengths_Å": {"N121–H123": 1.01, "N121–H99": 2.01, "H126–N73": 2.27}, "bonded_neighbours_Å": {"N73": "H97 1.02, Si55 1.72, Si49 1.72", "H99": "N75 1.02", "N121": "H123 1.01, H124 1.02, N122 1.45", "H123": "N121 1.01", "H126": "N122 1.02"}, "bader_charges_e": {"N73": -1.99, "H99": 0.5, "N121": -0.86, "H123": 0.41, "H126": 0.46, "sum over the atoms from the gas": -0.01}, "gap_eV": {"r²SCAN+rVV10": 4.11, "HSE06-D3(BJ)": 4.67}, "dipole_e_Å": 0.63}, {"state": "the path's start", "is": "a minimum", "energy_eV": -0.58, "lengths_Å": {"Si79–N121": 4.15, "H123–N105": 2.24, "H117–N103": 2.19, "N121–H123": 1.02, "N105–H117": 1.01, "Si79–N103": 1.72}}, {"state": "saddle 1", "is": "a saddle", "energy_eV": 0.79, "lengths_Å": {"Si79–N121": 1.95, "H123–N105": 1.18, "H117–N103": 2.39, "N121–H123": 1.52, "N105–H117": 1.02, "Si79–N103": 1.76}, "angles_deg": {"H123–N121–Si79": 93, "N103–Si79–N121": 83, "N121–H123–N105": 156, "H117–N105–H123": 102, "N105–H117–N103": 113, "Si79–N103–H117": 92}, "imaginary_wavenumber_per_cm": 437, "bonded_neighbours_Å": {"Si79": "N103 1.76, N67 1.79, N69 1.81, N65 1.89, N121 1.95", "N103": "H113 1.01, H115 1.01, Si79 1.76", "N105": "H117 1.02, H112 1.03, H123 1.18, Si81 1.83", "H117": "N105 1.02", "N121": "H124 1.02, N122 1.45, Si79 1.95", "H123": "N105 1.18"}, "bader_charges_e": {"Si79": 3.1, "N103": -1.65, "N105": -1.6, "H117": 0.48, "N121": -1.05, "H123": 0.52}, "gap_eV": {"r²SCAN+rVV10": 3.94, "HSE06-D3(BJ)": 4.49}, "dipole_e_Å": 0.8}, {"state": "intermediate 1", "is": "a minimum", "energy_eV": 0.73, "lengths_Å": {"Si79–N121": 1.88, "H123–N105": 1.03, "H117–N103": 2.04, "N121–H123": 2.2, "N105–H117": 1.04, "Si79–N103": 1.77}}, {"state": "saddle 2", "is": "a saddle", "energy_eV": 0.88, "lengths_Å": {"Si79–N121": 1.86, "H123–N105": 1.02, "H117–N103": 1.33, "N121–H123": 2.52, "N105–H117": 1.29, "Si79–N103": 1.85}, "angles_deg": {"H123–N121–Si79": 92, "N103–Si79–N121": 82, "N121–H123–N105": 109, "H117–N105–H123": 100, "N105–H117–N103": 160, "Si79–N103–H117": 95}, "imaginary_wavenumber_per_cm": 985, "bonded_neighbours_Å": {"Si79": "N69 1.78, N67 1.78, N103 1.85, N121 1.86, N65 1.96", "N103": "H113 1.01, H115 1.02, H117 1.33, Si79 1.85", "N105": "H123 1.02, H112 1.02, H117 1.29, Si81 1.80", "H117": "N105 1.29, N103 1.33", "N121": "H124 1.01, N122 1.44, Si79 1.86", "H123": "N105 1.02"}, "bader_charges_e": {"Si79": 3.09, "N103": -1.52, "N105": -1.59, "H117": 0.51, "N121": -1.1, "H123": 0.47}, "gap_eV": {"r²SCAN+rVV10": 3.92, "HSE06-D3(BJ)": 4.5}, "dipole_e_Å": 0.81}, {"state": "intermediate 2", "is": "a minimum", "energy_eV": 0.65, "lengths_Å": {"Si79–N121": 1.85, "H123–N105": 1.02, "H117–N103": 1.04, "N121–H123": 2.36, "N105–H117": 1.93, "Si79–N103": 1.96}}, {"state": "saddle 3", "is": "a saddle", "energy_eV": 0.85, "lengths_Å": {"Si79–N121": 1.81, "H123–N105": 1.01, "H117–N103": 1.02, "N121–H123": 2.21, "N105–H117": 2.22, "Si79–N103": 2.53}, "angles_deg": {"H123–N121–Si79": 99, "N103–Si79–N121": 73, "N121–H123–N105": 120, "H117–N105–H123": 83, "N105–H117–N103": 144, "Si79–N103–H117": 88}, "bonded_neighbours_Å": {"Si79": "N67 1.75, N69 1.76, N65 1.80, N121 1.81", "N103": "H115 1.01, H113 1.02, H117 1.02", "N105": "H123 1.01, H112 1.02, Si81 1.72", "H117": "N103 1.02", "N121": "H124 1.02, N122 1.43, Si79 1.81", "H123": "N105 1.01"}, "bader_charges_e": {"Si79": 3.05, "N103": -1.3, "N105": -1.69, "H117": 0.46, "N121": -1.13, "H123": 0.46}, "gap_eV": {"r²SCAN+rVV10": 4.0, "HSE06-D3(BJ)": 4.57}, "dipole_e_Å": 0.75}, {"state": "the path's end", "is": "a minimum", "energy_eV": -0.37, "lengths_Å": {"Si79–N121": 1.74, "H123–N105": 1.02, "H117–N103": 1.02, "N121–H123": 2.94, "N105–H117": 4.12, "Si79–N103": 4.14}, "bonded_neighbours_Å": {"Si79": "N67 1.72, N65 1.73, N69 1.74, N121 1.74", "N103": "H115 1.01, H113 1.02, H117 1.02", "N105": "H123 1.02, H112 1.02, Si81 1.74", "H117": "N103 1.02", "N121": "H124 1.03, N122 1.45, Si79 1.74", "H123": "N105 1.02"}, "bader_charges_e": {"Si79": 3.09, "N103": -1.31, "N105": -1.65, "H117": 0.47, "N121": -1.21, "H123": 0.41}, "gap_eV": {"r²SCAN+rVV10": 4.06, "HSE06-D3(BJ)": 4.62}, "dipole_e_Å": 0.65}, {"state": "the surface after the step", "is": "a minimum", "lengths_Å": {"Si79–N121": 1.74, "H123–N105": 1.02, "N121–H123": 3.0}, "stiff_vibrations_per_cm": [1441, 1599, 1653, 3385, 3396, 3421, 3488, 3514], "bonded_neighbours_Å": {"Si79": "N67 1.72, N65 1.73, N69 1.73, N121 1.74", "N105": "H123 1.02, H112 1.02, Si81 1.73", "N121": "H124 1.02, N122 1.44, Si79 1.74", "H123": "N105 1.02"}, "bader_charges_e": {"Si79": 3.09, "N105": -1.65, "N121": -1.21, "H123": 0.41}, "gap_eV": {"r²SCAN+rVV10": 4.06, "HSE06-D3(BJ)": 4.6}, "band_edges_from_the_vacuum_eV": {"r²SCAN+rVV10": {"highest_filled": -4.75, "lowest_empty": -0.69}, "HSE06-D3(BJ)": {"highest_filled": -5.42, "lowest_empty": -0.81}}, "dipole_e_Å": 0.7}, {"state": "the leaving gas", "is": "a molecule of NH₃", "lengths_Å": {"H117–N103": 1.01}, "stiff_vibrations_per_cm": [1662, 1665, 3448, 3570, 3573], "bonded_neighbours_Å": {"N103": "H115 1.01, H113 1.01, H117 1.01", "H117": "N103 1.01"}, "bader_charges_e": {"N103": -1.23, "H117": 0.4}, "homo_lumo_gap_eV": {"r²SCAN+rVV10": 6.21, "HSE06-D3(BJ)": 6.75}}]}, "structures": {"about": "Positions in Å of the reacting groups and the atoms that hold them, with the vacuum along +z. The slab is periodic in its plane, so two bonded atoms may be printed a cell apart. The minima and saddles are r²SCAN+rVV10's.", "the path's start": "N65 0.24 8.00 12.14; N67 2.94 8.84 12.34; N69 0.76 10.74 12.36; Si79 1.31 9.17 12.82; Si81 -0.85 11.11 12.87; N103 1.20 8.89 14.52; N105 -0.82 11.12 14.60; H112 -1.74 11.32 15.00; H113 0.39 8.44 14.91; H115 1.64 9.58 15.13; H117 -0.40 10.31 15.01; N121 1.94 12.59 15.08; N122 2.83 11.45 15.16; H123 0.99 12.26 15.25; H124 2.19 13.30 15.77; H125 3.41 11.53 16.00; H126 3.46 11.50 14.36", "saddle 1": "N65 0.30 8.07 12.06; N67 2.95 8.84 12.46; N69 0.71 10.71 12.26; Si79 1.34 9.24 13.12; Si81 -0.87 11.08 12.71; N103 0.69 8.38 14.50; N105 -0.76 10.95 14.53; H112 -1.39 11.63 14.97; H113 0.23 7.49 14.40; H115 1.02 8.58 15.44; H117 -1.04 10.01 14.83; N121 1.84 10.54 14.48; N122 2.61 10.08 15.61; H123 0.40 10.94 14.73; H124 2.29 11.36 14.07; H125 2.74 10.85 16.26; H126 3.55 9.82 15.28", "saddle 2": "N65 0.30 8.07 12.14; N67 2.96 8.82 12.41; N69 0.72 10.75 12.32; Si79 1.42 9.33 13.14; Si81 -0.88 11.08 12.75; N103 0.52 8.63 14.60; N105 -0.88 10.80 14.53; H112 -1.80 11.01 14.93; H113 0.12 7.71 14.47; H115 1.07 8.69 15.45; H117 -0.36 9.63 14.67; N121 2.12 10.47 14.45; N122 3.12 9.91 15.31; H123 -0.17 11.37 14.99; H124 2.42 11.37 14.09; H125 3.21 10.50 16.13; H126 4.03 9.93 14.84", "saddle 3": "N65 0.28 8.06 12.21; N67 2.95 8.79 12.35; N69 0.71 10.73 12.28; Si79 1.38 9.26 12.97; Si81 -0.89 11.06 12.81; N103 0.47 7.96 14.94; N105 -0.93 10.70 14.50; H112 -1.80 10.98 14.95; H113 0.10 7.02 14.83; H115 0.99 8.03 15.81; H117 -0.31 8.62 14.98; N121 1.86 10.15 14.47; N122 2.94 9.72 15.30; H123 -0.12 10.94 15.05; H124 1.99 11.12 14.19; H125 2.90 10.23 16.17; H126 3.83 9.97 14.86", "the path's end": "N65 0.25 8.02 12.16; N67 2.96 8.84 12.37; N69 0.78 10.76 12.37; Si79 1.34 9.18 12.83; Si81 -0.86 11.09 12.84; N103 0.33 6.06 15.37; N105 -0.92 10.88 14.56; H112 -1.86 11.10 14.91; H113 -0.35 5.72 14.69; H115 -0.10 6.02 16.28; H117 0.48 7.05 15.15; N121 1.20 8.99 14.55; N122 2.18 9.75 15.30; H123 -0.28 11.48 15.07; H124 0.26 9.28 14.82; H125 2.08 9.49 16.28; H126 1.95 10.75 15.25"}, "run_times": ["search for the step's paths with the learned potential PET-MAD and D3(BJ) (126 atoms): 4,503 s on 16 vCPUs (AMD EPYC).", "first guesses at the step's saddles with the learned potential PET-MAD and D3(BJ) (126 atoms): 640 s on 16 vCPUs (AMD EPYC).", "searches for saddles and their ends with a learned potential, and not DFT, 3 runs (126 atoms): 15 to 333 s each on one shared H100.", "relaxations with a learned potential, and not DFT, 2 runs (122 to 126 atoms): 38 to 74 s each on one shared H100.", "checks of the proposed structures with the learned potential PET-MAD and D3(BJ), 2 runs (126 atoms): 58 to 284 s each on 8 vCPUs (Intel Xeon).", "search for the lowest product with the learned potential PET-MAD and D3(BJ) (126 atoms): 766 s on 16 vCPUs (AMD EPYC).", "single points of a molecule or a capped cluster in HSE06-D3(BJ), ωB97M-V, r²SCAN+rVV10, in a triple-zeta basis, in PySCF, 9 runs (4 to 24 atoms): 8 to 195 s each on 8 vCPUs (AMD EPYC, Intel Xeon).", "CCSD(T) of a molecule or a capped cluster in a triple-zeta basis, with MP2 in a quadruple-zeta one, in PySCF, 7 runs (18 to 24 atoms): 208 to 1,059 s each on 16 vCPUs (AMD EPYC, Intel Xeon).", "CCSD(T) of a molecule or a capped cluster in a triple-zeta basis, with MP2 in a quadruple-zeta one, in PySCF, 2 runs (4 to 6 atoms): 6 to 12 s each on 8 vCPUs (AMD EPYC, Intel Xeon)."]}